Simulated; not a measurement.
{"formula": "BaSrBe2Cl8", "space_group": "R-3", "property": "effective masses", "method": {"name": "r²SCAN+rVV10 without spin–orbit coupling or phonons, as the bare bands' conductivity masses, averaged over each edge's carriers at 300 K", "program": "The DFT code and BoltzTraP2 26.3.1", "known_error": "We have no test on bands as narrow as its holes', whose masses depend strongly on the functional, and whose real carriers often hop as small polarons, while in our tests the electrons' masses of 12 semiconductors were 8% off HSE06's."}, "notes": ["A carrier's mass is the harmonic mean over directions.", "The distance to the next band is the least at one k-point, among the states within 0.1 eV of the edge.", "Spin–orbit coupling splits a degenerate valence top, and can make the holes' density-of-states mass lighter.", "Coordinates of k are in the reciprocal axes of the conventional cell.", "The remaining notes are on the crystal's structure and ground state.", "The gap of a halide in r²SCAN+rVV10 is typically 25 to 35% too narrow, by our tests."], "structure": {"cell": {"a": 6.164, "c": 26.467}, "sites": [["Ba", "3a", 0, 0, 0], ["Sr", "3b", 0, 0, 0.5], ["Be", "6c", 0, 0, 0.257], ["Cl", "6c", 0, 0, 0.3325], ["Cl", "18f", 0.0041, 0.3807, 0.4347]], "relaxed_in": "r²SCAN+rVV10", "starting_structure": "a calculated one from the Alexandria database"}, "values": {"electron_mass_mₑ": 0.94, "electron_masses_by_direction_mₑ": {"in the ab plane": 0.74, "along c": 2.1}, "electron_density_of_states_mass_mₑ": 2.2, "effective_density_of_conduction_states_at_300_K_per_cm3": 8e+19, "conduction_bottom_at": "zone-boundary point k = (0, 0.5, 1)", "distance_to_the_next_conduction_band_eV": 0.23, "hole_mass_mₑ": 5.7, "hole_masses_by_direction_mₑ": {"in the ab plane": 5.3, "along c": 7.0}, "hole_density_of_states_mass_mₑ": 7.4, "effective_density_of_valence_states_at_300_K_per_cm3": 5e+20, "valence_top_at": "Γ", "distance_to_the_next_valence_band_eV": 0.0}, "ground_state": {"method": "r²SCAN+rVV10", "program": "dft", "energy_above_hull_meV_per_atom": 23, "magnetic_order": "none"}, "notes_on_the_results": {"notes": ["Two bands meet at the valence top, to within 5 meV."]}, "run_times": {"this_property": ["r²SCAN+rVV10 single point with band energies (12 atoms, 32 k-points, bands at 35 k-points): 20 s on 4 vCPUs (Intel Xeon).", "r²SCAN+rVV10 single point with band energies, 4 runs (12 atoms, 32 k-points): from 11 s to 16 s (both of those: bands at 320 k-points) on 16 vCPUs (Intel Xeon), summing to 55 s.", "BoltzTraP2, band interpolation and Boltzmann transport (12 atoms, 9 bands, 527 irreducible k-points): 5 s on 4 vCPUs (AMD EPYC).", "Together these used 16 vCPU-minutes."]}}